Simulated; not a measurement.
{"formula": "Ag2P3O9", "space_group": "P6_3/mcm", "property": "magnetic moments under pressure", "method": {"name": "r²SCAN, from cells of slightly less and more volume with the shape and atoms relaxed, at 0 K", "program": "dft", "known_error": "In our tests of r²SCAN on three strongly magnetic metals, the net moment's fall with pressure was within 12% of the measured one in two of them, but three times too small in YFe₂, and in 29 crystals whose d ln m/d ln V was 1 or more, another meta-GGA found no magnetic order in half, and typically differed by a factor of two in the rest."}, "notes": ["The remaining notes are on the crystal's structure and ground state.", "Without a U, r²SCAN can turn an insulating oxide or halide with moments into a metal.", "r²SCAN can give a metal moments that are too large, or that the real one lacks, and can choose the wrong order."], "caution": "Some of these results are doubtful; see the notes after them.", "structure": {"cell": {"a": 6.63, "c": 9.698}, "sites": [["Ag", "4d", "1/3", "2/3", 0], ["P", "6g", 0.2579, 0, 0.25], ["O", "6g", 0.7821, 0, 0.25], ["O", "12k", 0.3732, 0, 0.1174]], "relaxed_in": "r²SCAN", "starting_structure": "a calculated one from the Alexandria database"}, "values": {"log_moment_slope_with_log_volume": 0.07, "hydrostatic_bulk_modulus_GPa": 77.9}, "ground_state": {"method": "r²SCAN", "program": "dft", "energy_above_hull_meV_per_atom": 3, "magnetic_order": "ferromagnetic", "kind_of_order_is_decided_in_this_method": false}, "notes_on_the_results": {"notes": ["With 2% less and more volume (steps of 0.02 in ln V), and the shape and atoms relaxed, in the same magnetic order, the pressure changes by +1.66 and −1.46 GPa, which is a bulk modulus of 77.9 GPa. Each 1% of volume changes a by 0.23% and c by 0.54%.", "The integral of the spin density's size, which is 0.08 μB per atom, changes by −0.13% when squeezed and by +0.15% when stretched, so d ln m/d ln V is 0.07. The net moment doesn't change.", "Its elastic constants didn't settle whether the structure is mechanically stable, and these results are for it with its symmetry kept.", "The remaining notes are on the crystal's structure and ground state.", "The magnetic order is undecided, since the lowest states are too close to rank with confidence.", "The Ag ions lie on a symmetry axis and, by a rough count from the net moment, may have their d level partly filled, and no run started from a Jahn–Teller distortion that alternates from ion to ion. So r²SCAN could have missed a gap that needs such a distortion, or an order of the orbitals or charges."]}, "run_times": {"this_property": ["r²SCAN relaxation in a fixed cell, 5 runs (28 atoms, 320 k-points, spin-polarised): from 24 s (1 step) to 66 s (5 steps) on 16 vCPUs (AMD EPYC), summing to 3.6 min."]}}